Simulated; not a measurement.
{"material": "amorphous Nb₀.₆Zr₀.₄O₂.₃ on 4H-SiC", "family": "amorphous insulators on GaN and silicon carbide", "design": {"channel": "4H-SiC", "host": "Nb", "guest": "Zr", "share": 0.4, "nitrogen": 0}, "what": "one periodic stack of amorphous Nb₀.₆Zr₀.₄O₂.₃ and 4H-SiC(0001), with two interfaces", "formula": "Nb18Zr12C120H24O81Si120", "method": "Quenched from the melt with the learned potential PET-MAD, and partly relaxed in r²SCAN with the channel's inner planes held. The barriers use this stack's line-up, HSE06 edges for the channel, and dielectric-dependent PBE0 edges for the vibrating glass. The channel is two mirrored halves, whose backs are capped with hydrogen and face each other across a gap.", "check_against_measurements": {"summary": "Barriers for holes were compared with 18 photoemission values from three groups, mostly of simple oxides on GaN. A change of insulator within one group's values was 0.63 eV off, against 1.03 eV for predicting no change, but among the metal oxides alone it was hardly better than predicting no change. Barriers for electrons failed the same check (1.6 eV off, no better than no change), and oxynitrides, the interface's own dipole and the other properties are unchecked.", "properties": {"barrier for holes": {"bar": "missed, with an error in a change of 0.63 eV, where 0.5 was allowed and predicting no change gives 1.03", "least_change_taken_as_resolved": "0.65 eV"}}, "failed": {"barrier for electrons": "an error in a change of 1.63 eV, against a bar of 0.50 and 1.60 for predicting no change"}}, "known_limit": "Against 12 measured cases on GaN and SiC, ten of this method's conduction edges were within about 0.8 eV, as often high as low. MgO's was about 3 eV too low, and that of an oxide of Al and Ti 1.5 eV too high. So a change in the barrier for electrons between insulators was no better than predicting none.", "caveats": ["By our own rule, a cell is partly crystallised if its cations' strongest Bragg peak is over half a perfect crystal's. Glassy ones have 0.15 to 0.4 of it, and some lie between.", "The hybrid's gaps of these glasses can miss those of real films by about 2 eV either way. Silica's is 9.9 eV against a measured 8.9 (Afanas'ev and Stesmans, 2000), and MgO's barriers on GaN are 2.3 eV for holes and 0.1 for electrons, against a measured 1.2 and 2.8 (Supardan and colleagues, 2019)."], "quench_ps": 13.8, "partly_crystallised": false, "strongest_bragg_peak_of_the_cations": 0.217, "barriers_ev": {"electrons": -0.01, "holes": 2.047}, "r2scan_gap_at_one_k_point_ev": 2.218, "largest_force_left_ev_angstrom": 0.17, "structure_from_learned_potential": {"lattice_angstrom": [[9.228, 5.328, 0.0], [-9.228, 5.328, 0.0], [0.0, 0.0, 47.39]], "sites_fractional": [["Si", 0.0044, 0.5034, 0.5797], ["Si", 0.1653, 0.8356, 0.5779], ["Si", 0.0013, 0.006, 0.5781], ["Si", 0.172, 0.3405, 0.577], ["Si", 0.3328, 0.6727, 0.5783], ["Si", 0.3338, 0.1716, 0.5772], ["Si", 0.5041, 0.5057, 0.5778], ["Si", 0.6653, 0.8364, 0.5795], ["Si", 0.4986, 0.0058, 0.5775], ["Si", 0.6697, 0.3387, 0.5776], ["Si", 0.8318, 0.6754, 0.5809], ["Si", 0.8392, 0.1735, 0.5798], ["C", 0.166, 0.6697, 0.5647], ["C", 0.3314, 0.0032, 0.5646], ["C", 0.1684, 0.172, 0.5646], ["C", 0.3375, 0.5071, 0.5649], ["C", 0.5004, 0.8388, 0.5656], ["C", 0.5024, 0.3375, 0.5645], ["C", 0.6679, 0.6719, 0.5651], ["C", 0.8326, 0.0037, 0.566], ["C", 0.6702, 0.1711, 0.5655], ["C", 0.8367, 0.5071, 0.5671], ["C", 0.9992, 0.8368, 0.5654], ["C", 0.0032, 0.338, 0.565], ["Si", 0.1662, 0.6668, 0.5252], ["Si", 0.3326, 0.0002, 0.5249], ["Si", 0.1667, 0.1673, 0.5249], ["Si", 0.3341, 0.5015, 0.5251], ["Si", 0.5002, 0.8341, 0.5255], ["Si", 0.5005, 0.3341, 0.5249], ["Si", 0.6673, 0.6677, 0.5254], ["Si", 0.8328, 0.0005, 0.5258], ["Si", 0.6677, 0.1674, 0.5254], ["Si", 0.8342, 0.5018, 0.5261], ["Si", 0.9993, 0.8333, 0.5255], ["Si", 0.0003, 0.3341, 0.5253], ["C", 0.1667, 0.5, 0.512], ["C", 0.3333, 0.8333, 0.512], ["C", 0.1667, 1.0, 0.512], ["C", 0.3333, 0.3333, 0.512], ["C", 0.5, 0.6667, 0.512], ["C", 0.5, 0.1667, 0.512], ["C", 0.6667, 0.5, 0.512], ["C", 0.8333, 0.8333, 0.512], ["C", 0.6667, 1.0, 0.512], ["C", 0.8333, 0.3333, 0.512], ["C", 0.0, 0.6667, 0.512], ["C", 0.0, 0.1667, 0.512], ["Si", 0.1667, 0.5, 0.472], ["Si", 0.3333, 0.8333, 0.472], ["Si", 0.1667, 1.0, 0.472], ["Si", 0.3333, 0.3333, 0.472], ["Si", 0.5, 0.6667, 0.472], ["Si", 0.5, 0.1667, 0.472], ["Si", 0.6667, 0.5, 0.472], ["Si", 0.8333, 0.8333, 0.472], ["Si", 0.6667, 1.0, 0.472], ["Si", 0.8333, 0.3333, 0.472], ["Si", 0.0, 0.6667, 0.472], ["Si", 0.0, 0.1667, 0.472], ["C", 0.1667, 0.6667, 0.4587], ["C", 0.3333, 0.0, 0.4587], ["C", 0.1667, 0.1667, 0.4587], ["C", 0.3333, 0.5, 0.4587], ["C", 0.5, 0.8333, 0.4587], ["C", 0.5, 0.3333, 0.4587], ["C", 0.6667, 0.6667, 0.4587], ["C", 0.8333, 0.0, 0.4587], ["C", 0.6667, 0.1667, 0.4587], ["C", 0.8333, 0.5, 0.4587], ["C", 0.0, 0.8333, 0.4587], ["C", 0.0, 0.3333, 0.4587], ["Si", 0.1667, 0.6667, 0.4189], ["Si", 0.3333, 0.0, 0.4189], ["Si", 0.1667, 0.1667, 0.4189], ["Si", 0.3333, 0.5, 0.4189], ["Si", 0.5, 0.8333, 0.4189], ["Si", 0.5, 0.3333, 0.4189], ["Si", 0.6667, 0.6667, 0.4189], ["Si", 0.8333, 0.0, 0.4189], ["Si", 0.6667, 0.1667, 0.4189], ["Si", 0.8333, 0.5, 0.4189], ["Si", 0.0, 0.8333, 0.4189], ["Si", 0.0, 0.3333, 0.4189], ["C", 1.0, 0.5, 0.4057], ["C", 0.1667, 0.8333, 0.4057], ["C", 0.0, 0.0, 0.4057], ["C", 0.1667, 0.3333, 0.4057], ["C", 0.3333, 0.6667, 0.4057], ["C", 0.3333, 0.1667, 0.4057], ["C", 0.5, 0.5, 0.4057], ["C", 0.6667, 0.8333, 0.4057], ["C", 0.5, 1.0, 0.4057], ["C", 0.6667, 0.3333, 0.4057], ["C", 0.8333, 0.6667, 0.4057], ["C", 0.8333, 0.1667, 0.4057], ["Si", 1.0, 0.5, 0.3657], ["Si", 0.1667, 0.8333, 0.3657], ["Si", 0.0, 0.0, 0.3657], ["Si", 0.1667, 0.3333, 0.3657], ["Si", 0.3333, 0.6667, 0.3657], ["Si", 0.3333, 0.1667, 0.3657], ["Si", 0.5, 0.5, 0.3657], ["Si", 0.6667, 0.8333, 0.3657], ["Si", 0.5, 1.0, 0.3657], ["Si", 0.6667, 0.3333, 0.3657], ["Si", 0.8333, 0.6667, 0.3657], ["Si", 0.8333, 0.1667, 0.3657], ["C", 0.1667, 0.6667, 0.3524], ["C", 0.3333, 0.0, 0.3524], ["C", 0.1667, 0.1667, 0.3524], ["C", 0.3333, 0.5, 0.3524], ["C", 0.5, 0.8333, 0.3524], ["C", 0.5, 0.3333, 0.3524], ["C", 0.6667, 0.6667, 0.3524], ["C", 0.8333, 0.0, 0.3524], ["C", 0.6667, 0.1667, 0.3524], ["C", 0.8333, 0.5, 0.3524], ["C", 0.0, 0.8333, 0.3524], ["C", 0.0, 0.3333, 0.3524], ["H", 0.1667, 0.6667, 0.3299], ["H", 0.3333, 0.0, 0.3299], ["H", 0.1667, 0.1667, 0.3299], ["H", 0.3333, 0.5, 0.3299], ["H", 0.5, 0.8333, 0.3299], ["H", 0.5, 0.3333, 0.3299], ["H", 0.6667, 0.6667, 0.3299], ["H", 0.8333, 0.0, 0.3299], ["H", 0.6667, 0.1667, 0.3299], ["H", 0.8333, 0.5, 0.3299], ["H", 0.0, 0.8333, 0.3299], ["H", 0.0, 0.3333, 0.3299], ["Si", 0.0002, 0.5043, 1.0], ["Si", 0.1626, 0.8327, 0.0018], ["Si", 0.9978, 0.9982, 0.9994], ["Si", 0.1625, 0.3342, 0.9986], ["Si", 0.3284, 0.6696, 0.0006], ["Si", 0.3322, 0.1667, 0.0011], ["Si", 0.4979, 0.4984, 0.9994], ["Si", 0.6606, 0.8293, 0.9987], ["Si", 0.4992, 0.0007, 0.9999], ["Si", 0.6618, 0.3308, 0.9995], ["Si", 0.8302, 0.6647, 0.0019], ["Si", 0.8315, 0.1679, 0.9994], ["C", 0.1641, 0.6678, 0.0148], ["C", 0.3315, 0.9997, 0.0134], ["C", 0.1634, 0.1671, 0.0122], ["C", 0.331, 0.5005, 0.0119], ["C", 0.4981, 0.8334, 0.0131], ["C", 0.4984, 0.3339, 0.0136], ["C", 0.6629, 0.6651, 0.0132], ["C", 0.8302, 0.9984, 0.0117], ["C", 0.6655, 0.1674, 0.0135], ["C", 0.8296, 0.4973, 0.0129], ["C", 0.9965, 0.8333, 0.0142], ["C", 0.9984, 0.3347, 0.0126], ["Si", 0.1663, 0.6668, 0.0537], ["Si", 0.3334, 1.0, 0.0532], ["Si", 0.1657, 0.1669, 0.0527], ["Si", 0.3328, 0.4999, 0.0526], ["Si", 0.4999, 0.8335, 0.0529], ["Si", 0.5001, 0.3337, 0.0532], ["Si", 0.6657, 0.6664, 0.0531], ["Si", 0.8325, 0.9995, 0.0524], ["Si", 0.6667, 0.167, 0.053], ["Si", 0.8326, 0.499, 0.053], ["Si", 0.9994, 0.8335, 0.0536], ["Si", 0.9999, 0.3337, 0.0527], ["C", 0.1667, 0.5, 0.0663], ["C", 0.3333, 0.8333, 0.0663], ["C", 0.1667, 1.0, 0.0663], ["C", 0.3333, 0.3333, 0.0663], ["C", 0.5, 0.6667, 0.0663], ["C", 0.5, 0.1667, 0.0663], ["C", 0.6667, 0.5, 0.0663], ["C", 0.8333, 0.8333, 0.0663], ["C", 0.6667, 1.0, 0.0663], ["C", 0.8333, 0.3333, 0.0663], ["C", 0.0, 0.6667, 0.0663], ["C", 0.0, 0.1667, 0.0663], ["Si", 0.1667, 0.5, 0.1063], ["Si", 0.3333, 0.8333, 0.1063], ["Si", 0.1667, 1.0, 0.1063], ["Si", 0.3333, 0.3333, 0.1063], ["Si", 0.5, 0.6667, 0.1063], ["Si", 0.5, 0.1667, 0.1063], ["Si", 0.6667, 0.5, 0.1063], ["Si", 0.8333, 0.8333, 0.1063], ["Si", 0.6667, 1.0, 0.1063], ["Si", 0.8333, 0.3333, 0.1063], ["Si", 0.0, 0.6667, 0.1063], ["Si", 0.0, 0.1667, 0.1063], ["C", 0.1667, 0.6667, 0.1196], ["C", 0.3333, 0.0, 0.1196], ["C", 0.1667, 0.1667, 0.1196], ["C", 0.3333, 0.5, 0.1196], ["C", 0.5, 0.8333, 0.1196], ["C", 0.5, 0.3333, 0.1196], ["C", 0.6667, 0.6667, 0.1196], ["C", 0.8333, 0.0, 0.1196], ["C", 0.6667, 0.1667, 0.1196], ["C", 0.8333, 0.5, 0.1196], ["C", 0.0, 0.8333, 0.1196], ["C", 0.0, 0.3333, 0.1196], ["Si", 0.1667, 0.6667, 0.1594], ["Si", 0.3333, 0.0, 0.1594], ["Si", 0.1667, 0.1667, 0.1594], ["Si", 0.3333, 0.5, 0.1594], ["Si", 0.5, 0.8333, 0.1594], ["Si", 0.5, 0.3333, 0.1594], ["Si", 0.6667, 0.6667, 0.1594], ["Si", 0.8333, 0.0, 0.1594], ["Si", 0.6667, 0.1667, 0.1594], ["Si", 0.8333, 0.5, 0.1594], ["Si", 0.0, 0.8333, 0.1594], ["Si", 0.0, 0.3333, 0.1594], ["C", 1.0, 0.5, 0.1726], ["C", 0.1667, 0.8333, 0.1726], ["C", 0.0, 0.0, 0.1726], ["C", 0.1667, 0.3333, 0.1726], ["C", 0.3333, 0.6667, 0.1726], ["C", 0.3333, 0.1667, 0.1726], ["C", 0.5, 0.5, 0.1726], ["C", 0.6667, 0.8333, 0.1726], ["C", 0.5, 1.0, 0.1726], ["C", 0.6667, 0.3333, 0.1726], ["C", 0.8333, 0.6667, 0.1726], ["C", 0.8333, 0.1667, 0.1726], ["Si", 1.0, 0.5, 0.2125], ["Si", 0.1667, 0.8333, 0.2125], ["Si", 0.0, 0.0, 0.2125], ["Si", 0.1667, 0.3333, 0.2125], ["Si", 0.3333, 0.6667, 0.2125], ["Si", 0.3333, 0.1667, 0.2125], ["Si", 0.5, 0.5, 0.2125], ["Si", 0.6667, 0.8333, 0.2125], ["Si", 0.5, 1.0, 0.2125], ["Si", 0.6667, 0.3333, 0.2125], ["Si", 0.8333, 0.6667, 0.2125], ["Si", 0.8333, 0.1667, 0.2125], ["C", 0.1667, 0.6667, 0.2258], ["C", 0.3333, 0.0, 0.2258], ["C", 0.1667, 0.1667, 0.2258], ["C", 0.3333, 0.5, 0.2258], ["C", 0.5, 0.8333, 0.2258], ["C", 0.5, 0.3333, 0.2258], ["C", 0.6667, 0.6667, 0.2258], ["C", 0.8333, 0.0, 0.2258], ["C", 0.6667, 0.1667, 0.2258], ["C", 0.8333, 0.5, 0.2258], ["C", 0.0, 0.8333, 0.2258], ["C", 0.0, 0.3333, 0.2258], ["H", 0.1667, 0.6667, 0.2484], ["H", 0.3333, 0.0, 0.2484], ["H", 0.1667, 0.1667, 0.2484], ["H", 0.3333, 0.5, 0.2484], ["H", 0.5, 0.8333, 0.2484], ["H", 0.5, 0.3333, 0.2484], ["H", 0.6667, 0.6667, 0.2484], ["H", 0.8333, 0.0, 0.2484], ["H", 0.6667, 0.1667, 0.2484], ["H", 0.8333, 0.5, 0.2484], ["H", 0.0, 0.8333, 0.2484], ["H", 0.0, 0.3333, 0.2484], ["O", 0.0293, 0.697, 0.7142], ["Nb", 0.1681, 0.6845, 0.9412], ["O", 0.0628, 0.2941, 0.8941], ["O", 0.4129, 0.8877, 0.7161], ["O", 0.0466, 0.4705, 0.8412], ["Zr", 0.9628, 0.4097, 0.8822], ["O", 0.4252, 0.5482, 0.6575], ["O", 0.1465, 0.8255, 0.9673], ["Zr", 0.6665, 0.1537, 0.9403], ["O", 0.6244, 0.6009, 0.8528], ["O", 0.6085, 0.0201, 0.9061], ["O", 0.0737, 0.1604, 0.7305], ["Zr", 0.0235, 0.8767, 0.6398], ["O", 0.1596, 0.829, 0.6128], ["Nb", 0.9471, 0.8132, 0.9413], ["O", 0.6423, 0.5652, 0.6831], ["O", 0.5892, 0.128, 0.6638], ["Nb", 0.6805, 0.508, 0.8771], ["Nb", 0.1916, 0.3789, 0.9242], ["O", 0.2748, 0.7104, 0.7518], ["O", 0.6106, 0.8383, 0.674], ["O", 0.5072, 0.5044, 0.6125], ["O", 0.5099, 0.1947, 0.9161], ["Nb", 0.2002, 0.6935, 0.6422], ["O", 0.2754, 0.7042, 0.8644], ["O", 0.2605, 0.0342, 0.7226], ["Zr", 0.6277, 0.1704, 0.8744], ["O", 0.4906, 0.979, 0.8579], ["O", 0.3201, 0.6807, 0.6124], ["O", 0.8693, 0.5469, 0.8739], ["O", 0.3035, 0.6801, 0.8054], ["Zr", 0.0218, 0.3316, 0.6412], ["O", 0.5782, 0.3571, 0.7408], ["Nb", 0.4626, 0.3049, 0.938], ["O", 0.3445, 0.1782, 0.9668], ["O", 0.8385, 0.689, 0.7813], ["Zr", 0.1245, 0.2176, 0.7704], ["O", 0.848, 0.7888, 0.6673], ["O", 0.7937, 0.4361, 0.683], ["O", 0.3293, 0.8182, 0.918], ["Zr", 0.58, 0.6706, 0.9312], ["O", 0.152, 0.5285, 0.6612], ["Nb", 0.3446, 0.3708, 0.6415], ["O", 0.599, 0.4932, 0.9149], ["Zr", 0.6406, 0.6992, 0.6466], ["O", 0.574, 0.3221, 0.8639], ["O", 0.8991, 0.4055, 0.7363], ["O", 0.9666, 0.2482, 0.7931], ["Nb", 0.8713, 0.6408, 0.6892], ["O", 0.5102, 0.0103, 0.9659], ["O", 0.8258, 0.1715, 0.9651], ["O", 0.7866, 0.2959, 0.9058], ["O", 0.0279, 0.696, 0.6585], ["O", 0.78, 0.6113, 0.7276], ["O", 0.0169, 0.5304, 0.9662], ["Nb", 0.5144, 0.186, 0.6346], ["O", 0.8076, 0.2576, 0.8503], ["O", 0.487, 0.0265, 0.6116], ["Zr", 0.6661, 0.6437, 0.8099], ["O", 0.8246, 0.695, 0.6151], ["O", 0.31, 0.6785, 0.9664], ["O", 0.5014, 0.4915, 0.9643], ["O", 0.0225, 0.5001, 0.6142], ["O", 0.3448, 0.1856, 0.612], ["Nb", 0.882, 0.3397, 0.8097], ["Nb", 0.3755, 0.6308, 0.7683], ["O", 0.3699, 0.3527, 0.708], ["O", 0.0113, 0.0121, 0.6121], ["O", 0.6994, 0.2642, 0.7954], ["O", 0.6528, 0.824, 0.6138], ["O", 0.9998, 0.9825, 0.9644], ["O", 0.9754, 0.5312, 0.7934], ["O", 0.7999, 0.7811, 0.9175], ["Nb", 0.8126, 0.2954, 0.7045], ["O", 0.6612, 0.33, 0.6131], ["Nb", 0.2899, 0.9085, 0.7452], ["O", 0.1533, 0.3347, 0.9636], ["Nb", 0.999, 0.8477, 0.8025], ["O", 0.5776, 0.4398, 0.8013], ["O", 0.141, 0.0109, 0.6687], ["Nb", 0.5524, 0.4954, 0.7191], ["O", 0.169, 0.2749, 0.6621], ["O", 0.354, 0.8474, 0.6614], ["O", 0.8582, 0.8064, 0.8286], ["O", 0.1049, 0.8145, 0.7664], ["Nb", 0.4469, 0.8394, 0.8872], ["Nb", 0.5298, 0.9471, 0.6854], ["O", 0.6449, 0.3187, 0.9645], ["O", 0.3096, 0.2249, 0.7773], ["Zr", 0.9395, 0.6099, 0.7533], ["O", 0.4411, 0.2813, 0.6591], ["O", 0.5596, 0.758, 0.8941], ["O", 0.4962, 0.6136, 0.7378], ["O", 0.0502, 0.7532, 0.9193], ["O", 0.1029, 0.5237, 0.9158], ["O", 0.2948, 0.2751, 0.919], ["O", 0.2437, 0.4417, 0.7719], ["O", 0.1324, 0.8192, 0.8256], ["O", 0.037, 0.0264, 0.7921], ["O", 0.6726, 0.1061, 0.7124], ["Zr", 0.5104, 0.2633, 0.7779], ["Zr", 0.1976, 0.1554, 0.7002], ["O", 0.8318, 0.6668, 0.9669], ["O", 0.361, 0.5488, 0.9205], ["O", 0.1876, 0.3503, 0.6119], ["O", 0.6429, 0.806, 0.9644], ["O", 0.4194, 0.0323, 0.7702], ["Nb", 0.175, 0.6677, 0.8304], ["O", 0.863, 0.1952, 0.614], ["O", 0.9239, 0.2635, 0.6792], ["O", 0.5482, 0.7121, 0.7914]]}, "structure_after_r2scan": {"lattice_angstrom": [[9.228, 5.328, 0.0], [-9.228, 5.328, 0.0], [0.0, 0.0, 47.39]], "sites_fractional": [["Si", 0.0035, 0.4993, 0.5796], ["Si", 0.1638, 0.8312, 0.5776], ["Si", 0.0003, 0.0016, 0.5781], ["Si", 0.1698, 0.336, 0.5771], ["Si", 0.3321, 0.6685, 0.5778], ["Si", 0.3333, 0.1681, 0.5771], ["Si", 0.5021, 0.5006, 0.5776], ["Si", 0.6645, 0.8313, 0.5792], ["Si", 0.4979, 0.0013, 0.5773], ["Si", 0.6667, 0.3333, 0.5781], ["Si", 0.8298, 0.6694, 0.5798], ["Si", 0.8376, 0.1693, 0.5797], ["C", 0.1652, 0.6662, 0.5646], ["C", 0.3307, 0.9996, 0.5648], ["C", 0.1673, 0.1682, 0.5647], ["C", 0.3358, 0.5028, 0.5649], ["C", 0.4999, 0.8352, 0.5655], ["C", 0.5014, 0.3337, 0.5645], ["C", 0.6659, 0.6669, 0.5647], ["C", 0.8319, 0.0001, 0.5661], ["C", 0.6687, 0.1676, 0.5657], ["C", 0.8347, 0.5016, 0.5673], ["C", 0.9983, 0.8331, 0.5652], ["C", 0.0018, 0.3343, 0.565], ["Si", 0.166, 0.6661, 0.5251], ["Si", 0.3324, 0.9996, 0.525], ["Si", 0.1666, 0.1667, 0.525], ["Si", 0.3339, 0.5007, 0.5251], ["Si", 0.5001, 0.8337, 0.5254], ["Si", 0.5005, 0.3335, 0.5249], ["Si", 0.6667, 0.6668, 0.5252], ["Si", 0.8327, 0.9999, 0.5258], ["Si", 0.6674, 0.1668, 0.5255], ["Si", 0.8337, 0.5005, 0.526], ["Si", 0.9992, 0.8328, 0.5254], ["Si", 0.0002, 0.3335, 0.5253], ["C", 0.1667, 0.5, 0.512], ["C", 0.3333, 0.8333, 0.512], ["C", 0.1667, 1.0, 0.512], ["C", 0.3333, 0.3333, 0.512], ["C", 0.5, 0.6667, 0.512], ["C", 0.5, 0.1667, 0.512], ["C", 0.6667, 0.5, 0.512], ["C", 0.8333, 0.8333, 0.512], ["C", 0.6667, 1.0, 0.512], ["C", 0.8333, 0.3333, 0.512], ["C", 0.0, 0.6667, 0.512], ["C", 0.0, 0.1667, 0.512], ["Si", 0.1667, 0.5, 0.472], ["Si", 0.3333, 0.8333, 0.472], ["Si", 0.1667, 1.0, 0.472], ["Si", 0.3333, 0.3333, 0.472], ["Si", 0.5, 0.6667, 0.472], ["Si", 0.5, 0.1667, 0.472], ["Si", 0.6667, 0.5, 0.472], ["Si", 0.8333, 0.8333, 0.472], ["Si", 0.6667, 1.0, 0.472], ["Si", 0.8333, 0.3333, 0.472], ["Si", 0.0, 0.6667, 0.472], ["Si", 0.0, 0.1667, 0.472], ["C", 0.1667, 0.6667, 0.4587], ["C", 0.3333, 0.0, 0.4587], ["C", 0.1667, 0.1667, 0.4587], ["C", 0.3333, 0.5, 0.4587], ["C", 0.5, 0.8333, 0.4587], ["C", 0.5, 0.3333, 0.4587], ["C", 0.6667, 0.6667, 0.4587], ["C", 0.8333, 0.0, 0.4587], ["C", 0.6667, 0.1667, 0.4587], ["C", 0.8333, 0.5, 0.4587], ["C", 0.0, 0.8333, 0.4587], ["C", 0.0, 0.3333, 0.4587], ["Si", 0.1667, 0.6667, 0.4189], ["Si", 0.3333, 0.0, 0.4189], ["Si", 0.1667, 0.1667, 0.4189], ["Si", 0.3333, 0.5, 0.4189], ["Si", 0.5, 0.8333, 0.4189], ["Si", 0.5, 0.3333, 0.4189], ["Si", 0.6667, 0.6667, 0.4189], ["Si", 0.8333, 0.0, 0.4189], ["Si", 0.6667, 0.1667, 0.4189], ["Si", 0.8333, 0.5, 0.4189], ["Si", 0.0, 0.8333, 0.4189], ["Si", 0.0, 0.3333, 0.4189], ["C", 1.0, 0.5, 0.4057], ["C", 0.1667, 0.8333, 0.4057], ["C", 0.0, 0.0, 0.4057], ["C", 0.1667, 0.3333, 0.4057], ["C", 0.3333, 0.6667, 0.4057], ["C", 0.3333, 0.1667, 0.4057], ["C", 0.5, 0.5, 0.4057], ["C", 0.6667, 0.8333, 0.4057], ["C", 0.5, 1.0, 0.4057], ["C", 0.6667, 0.3333, 0.4057], ["C", 0.8333, 0.6667, 0.4057], ["C", 0.8333, 0.1667, 0.4057], ["Si", 1.0, 0.5, 0.3657], ["Si", 0.1667, 0.8333, 0.3657], ["Si", 0.0, 0.0, 0.3657], ["Si", 0.1667, 0.3333, 0.3657], ["Si", 0.3333, 0.6667, 0.3657], ["Si", 0.3333, 0.1667, 0.3657], ["Si", 0.5, 0.5, 0.3657], ["Si", 0.6667, 0.8333, 0.3657], ["Si", 0.5, 1.0, 0.3657], ["Si", 0.6667, 0.3333, 0.3657], ["Si", 0.8333, 0.6667, 0.3657], ["Si", 0.8333, 0.1667, 0.3657], ["C", 0.1667, 0.6667, 0.3524], ["C", 0.3333, 0.0, 0.3524], ["C", 0.1667, 0.1667, 0.3524], ["C", 0.3333, 0.5, 0.3524], ["C", 0.5, 0.8333, 0.3524], ["C", 0.5, 0.3333, 0.3524], ["C", 0.6667, 0.6667, 0.3524], ["C", 0.8333, 0.0, 0.3524], ["C", 0.6667, 0.1667, 0.3524], ["C", 0.8333, 0.5, 0.3524], ["C", 0.0, 0.8333, 0.3524], ["C", 0.0, 0.3333, 0.3524], ["H", 0.1667, 0.6667, 0.3299], ["H", 0.3333, 0.0, 0.3299], ["H", 0.1667, 0.1667, 0.3299], ["H", 0.3333, 0.5, 0.3299], ["H", 0.5, 0.8333, 0.3299], ["H", 0.5, 0.3333, 0.3299], ["H", 0.6667, 0.6667, 0.3299], ["H", 0.8333, 0.0, 0.3299], ["H", 0.6667, 0.1667, 0.3299], ["H", 0.8333, 0.5, 0.3299], ["H", 0.0, 0.8333, 0.3299], ["H", 0.0, 0.3333, 0.3299], ["Si", 0.0018, 0.503, 0.9997], ["Si", 0.1649, 0.8313, 0.0016], ["Si", 0.0009, 0.9982, 0.9997], ["Si", 0.1656, 0.3333, 0.9985], ["Si", 0.33, 0.6684, 0.0005], ["Si", 0.3343, 0.1656, 0.0009], ["Si", 0.5015, 0.4971, 0.9994], ["Si", 0.662, 0.8278, 0.9989], ["Si", 0.5007, 0.9985, 0.0], ["Si", 0.6649, 0.3291, 0.9997], ["Si", 0.8318, 0.6646, 0.0016], ["Si", 0.8336, 0.1661, 0.9996], ["C", 0.1653, 0.6664, 0.0148], ["C", 0.3331, 0.9986, 0.0132], ["C", 0.1664, 0.1669, 0.0123], ["C", 0.3339, 0.4998, 0.0116], ["C", 0.4994, 0.8319, 0.0132], ["C", 0.5005, 0.3323, 0.0136], ["C", 0.665, 0.6642, 0.0133], ["C", 0.8321, 0.9971, 0.0118], ["C", 0.6672, 0.1657, 0.0135], ["C", 0.8316, 0.4972, 0.0126], ["C", 0.9985, 0.8321, 0.014], ["C", 0.0007, 0.3339, 0.0123], ["Si", 0.1663, 0.6665, 0.0537], ["Si", 0.3335, 0.9996, 0.0531], ["Si", 0.1663, 0.1668, 0.0527], ["Si", 0.3334, 0.4998, 0.0525], ["Si", 0.5, 0.8332, 0.053], ["Si", 0.5004, 0.3334, 0.0532], ["Si", 0.666, 0.6661, 0.0531], ["Si", 0.8328, 0.9991, 0.0524], ["Si", 0.6668, 0.1666, 0.0531], ["Si", 0.8329, 0.499, 0.0529], ["Si", 0.9996, 0.8331, 0.0535], ["Si", 0.0003, 0.3336, 0.0526], ["C", 0.1667, 0.5, 0.0663], ["C", 0.3333, 0.8333, 0.0663], ["C", 0.1667, 1.0, 0.0663], ["C", 0.3333, 0.3333, 0.0663], ["C", 0.5, 0.6667, 0.0663], ["C", 0.5, 0.1667, 0.0663], ["C", 0.6667, 0.5, 0.0663], ["C", 0.8333, 0.8333, 0.0663], ["C", 0.6667, 1.0, 0.0663], ["C", 0.8333, 0.3333, 0.0663], ["C", 0.0, 0.6667, 0.0663], ["C", 0.0, 0.1667, 0.0663], ["Si", 0.1667, 0.5, 0.1063], ["Si", 0.3333, 0.8333, 0.1063], ["Si", 0.1667, 1.0, 0.1063], ["Si", 0.3333, 0.3333, 0.1063], ["Si", 0.5, 0.6667, 0.1063], ["Si", 0.5, 0.1667, 0.1063], ["Si", 0.6667, 0.5, 0.1063], ["Si", 0.8333, 0.8333, 0.1063], ["Si", 0.6667, 1.0, 0.1063], ["Si", 0.8333, 0.3333, 0.1063], ["Si", 0.0, 0.6667, 0.1063], ["Si", 0.0, 0.1667, 0.1063], ["C", 0.1667, 0.6667, 0.1196], ["C", 0.3333, 0.0, 0.1196], ["C", 0.1667, 0.1667, 0.1196], ["C", 0.3333, 0.5, 0.1196], ["C", 0.5, 0.8333, 0.1196], ["C", 0.5, 0.3333, 0.1196], ["C", 0.6667, 0.6667, 0.1196], ["C", 0.8333, 0.0, 0.1196], ["C", 0.6667, 0.1667, 0.1196], ["C", 0.8333, 0.5, 0.1196], ["C", 0.0, 0.8333, 0.1196], ["C", 0.0, 0.3333, 0.1196], ["Si", 0.1667, 0.6667, 0.1594], ["Si", 0.3333, 0.0, 0.1594], ["Si", 0.1667, 0.1667, 0.1594], ["Si", 0.3333, 0.5, 0.1594], ["Si", 0.5, 0.8333, 0.1594], ["Si", 0.5, 0.3333, 0.1594], ["Si", 0.6667, 0.6667, 0.1594], ["Si", 0.8333, 0.0, 0.1594], ["Si", 0.6667, 0.1667, 0.1594], ["Si", 0.8333, 0.5, 0.1594], ["Si", 0.0, 0.8333, 0.1594], ["Si", 0.0, 0.3333, 0.1594], ["C", 1.0, 0.5, 0.1726], ["C", 0.1667, 0.8333, 0.1726], ["C", 0.0, 0.0, 0.1726], ["C", 0.1667, 0.3333, 0.1726], ["C", 0.3333, 0.6667, 0.1726], ["C", 0.3333, 0.1667, 0.1726], ["C", 0.5, 0.5, 0.1726], ["C", 0.6667, 0.8333, 0.1726], ["C", 0.5, 1.0, 0.1726], ["C", 0.6667, 0.3333, 0.1726], ["C", 0.8333, 0.6667, 0.1726], ["C", 0.8333, 0.1667, 0.1726], ["Si", 1.0, 0.5, 0.2125], ["Si", 0.1667, 0.8333, 0.2125], ["Si", 0.0, 0.0, 0.2125], ["Si", 0.1667, 0.3333, 0.2125], ["Si", 0.3333, 0.6667, 0.2125], ["Si", 0.3333, 0.1667, 0.2125], ["Si", 0.5, 0.5, 0.2125], ["Si", 0.6667, 0.8333, 0.2125], ["Si", 0.5, 1.0, 0.2125], ["Si", 0.6667, 0.3333, 0.2125], ["Si", 0.8333, 0.6667, 0.2125], ["Si", 0.8333, 0.1667, 0.2125], ["C", 0.1667, 0.6667, 0.2258], ["C", 0.3333, 0.0, 0.2258], ["C", 0.1667, 0.1667, 0.2258], ["C", 0.3333, 0.5, 0.2258], ["C", 0.5, 0.8333, 0.2258], ["C", 0.5, 0.3333, 0.2258], ["C", 0.6667, 0.6667, 0.2258], ["C", 0.8333, 0.0, 0.2258], ["C", 0.6667, 0.1667, 0.2258], ["C", 0.8333, 0.5, 0.2258], ["C", 0.0, 0.8333, 0.2258], ["C", 0.0, 0.3333, 0.2258], ["H", 0.1667, 0.6667, 0.2484], ["H", 0.3333, 0.0, 0.2484], ["H", 0.1667, 0.1667, 0.2484], ["H", 0.3333, 0.5, 0.2484], ["H", 0.5, 0.8333, 0.2484], ["H", 0.5, 0.3333, 0.2484], ["H", 0.6667, 0.6667, 0.2484], ["H", 0.8333, 0.0, 0.2484], ["H", 0.6667, 0.1667, 0.2484], ["H", 0.8333, 0.5, 0.2484], ["H", 0.0, 0.8333, 0.2484], ["H", 0.0, 0.3333, 0.2484], ["O", 0.0215, 0.6509, 0.7124], ["Nb", 0.1683, 0.6758, 0.9406], ["O", 0.0938, 0.291, 0.8931], ["O", 0.3945, 0.7982, 0.7122], ["O", 0.0513, 0.4531, 0.8394], ["Zr", 0.9781, 0.3853, 0.8816], ["O", 0.4159, 0.5222, 0.6573], ["O", 0.15, 0.8226, 0.9669], ["Zr", 0.6684, 0.1391, 0.9402], ["O", 0.6654, 0.5631, 0.8453], ["O", 0.6096, 0.9961, 0.907], ["O", 0.1194, 0.1053, 0.736], ["Zr", 0.0092, 0.858, 0.6388], ["O", 0.1539, 0.8194, 0.6125], ["Nb", 0.9638, 0.8183, 0.9423], ["O", 0.6319, 0.5275, 0.6788], ["O", 0.5861, 0.1188, 0.6663], ["Nb", 0.6896, 0.4735, 0.8755], ["Nb", 0.2129, 0.3839, 0.9246], ["O", 0.3889, 0.7432, 0.7627], ["O", 0.6025, 0.8174, 0.6697], ["O", 0.5037, 0.4933, 0.6124], ["O", 0.5259, 0.1915, 0.9166], ["Nb", 0.1937, 0.6775, 0.6409], ["O", 0.2997, 0.6574, 0.8655], ["O", 0.3125, 0.9998, 0.7159], ["Zr", 0.6486, 0.1375, 0.8721], ["O", 0.5068, 0.9401, 0.8575], ["O", 0.3202, 0.6723, 0.6122], ["O", 0.8769, 0.5176, 0.8763], ["O", 0.3312, 0.5727, 0.8097], ["Zr", 0.0128, 0.3168, 0.6423], ["O", 0.5835, 0.2944, 0.726], ["Nb", 0.4791, 0.3018, 0.9387], ["O", 0.3503, 0.1755, 0.9665], ["O", 0.9079, 0.7301, 0.7739], ["Zr", 0.1848, 0.2079, 0.7715], ["O", 0.8347, 0.7585, 0.6664], ["O", 0.7951, 0.4157, 0.6772], ["O", 0.3299, 0.7969, 0.9163], ["Zr", 0.6059, 0.6659, 0.9323], ["O", 0.1488, 0.5157, 0.6611], ["Nb", 0.3294, 0.3444, 0.6414], ["O", 0.6171, 0.4878, 0.9132], ["Zr", 0.6316, 0.6725, 0.6436], ["O", 0.59, 0.2854, 0.8624], ["O", 0.859, 0.3551, 0.7333], ["O", 0.0115, 0.2224, 0.7936], ["Nb", 0.8675, 0.6105, 0.6868], ["O", 0.5114, 0.0043, 0.9659], ["O", 0.8288, 0.1671, 0.9652], ["O", 0.8007, 0.2616, 0.9039], ["O", 0.0253, 0.6831, 0.6572], ["O", 0.7736, 0.5758, 0.7246], ["O", 0.016, 0.5271, 0.9657], ["Nb", 0.5107, 0.1703, 0.6355], ["O", 0.8294, 0.2264, 0.8488], ["O", 0.4869, 0.0176, 0.612], ["Zr", 0.7427, 0.624, 0.8039], ["O", 0.8199, 0.6827, 0.6142], ["O", 0.3094, 0.6759, 0.9665], ["O", 0.5141, 0.488, 0.9643], ["O", 0.0225, 0.4953, 0.6142], ["O", 0.3457, 0.1802, 0.6121], ["Nb", 0.9112, 0.3075, 0.8069], ["Nb", 0.4248, 0.5987, 0.7694], ["O", 0.3583, 0.331, 0.7084], ["O", 0.0084, 0.0032, 0.6123], ["O", 0.7261, 0.2191, 0.7932], ["O", 0.6511, 0.812, 0.6132], ["O", 0.0094, 0.9859, 0.9649], ["O", 0.9894, 0.4873, 0.7877], ["O", 0.8216, 0.7979, 0.9187], ["Nb", 0.767, 0.2513, 0.7015], ["O", 0.6524, 0.3195, 0.6139], ["Nb", 0.3293, 0.876, 0.7429], ["O", 0.1634, 0.334, 0.9634], ["Nb", 0.0782, 0.8356, 0.7988], ["O", 0.7157, 0.4598, 0.7796], ["O", 0.1196, 0.9843, 0.6697], ["Nb", 0.5524, 0.4557, 0.7141], ["O", 0.1568, 0.2561, 0.6612], ["O", 0.3442, 0.8425, 0.6593], ["O", 0.9359, 0.7594, 0.8258], ["O", 0.1479, 0.7742, 0.7618], ["Nb", 0.461, 0.8102, 0.8883], ["Nb", 0.5151, 0.9116, 0.6837], ["O", 0.6517, 0.314, 0.9645], ["O", 0.3992, 0.2624, 0.7756], ["Zr", 0.9303, 0.571, 0.7508], ["O", 0.412, 0.2382, 0.6611], ["O", 0.5856, 0.7416, 0.8932], ["O", 0.5266, 0.5869, 0.7365], ["O", 0.0538, 0.744, 0.9193], ["O", 0.1081, 0.5078, 0.9162], ["O", 0.3186, 0.2842, 0.9186], ["O", 0.2606, 0.4195, 0.7629], ["O", 0.2115, 0.7868, 0.8176], ["O", 0.1407, 0.0272, 0.7969], ["O", 0.6461, 0.0547, 0.7123], ["Zr", 0.5708, 0.2467, 0.768], ["Zr", 0.2266, 0.1155, 0.7008], ["O", 0.8316, 0.6696, 0.9663], ["O", 0.3812, 0.5581, 0.9219], ["O", 0.1816, 0.3408, 0.6121], ["O", 0.6443, 0.8023, 0.9646], ["O", 0.4522, 0.0222, 0.7659], ["Nb", 0.2234, 0.6253, 0.8296], ["O", 0.8581, 0.1885, 0.6139], ["O", 0.8963, 0.2322, 0.6786], ["O", 0.5976, 0.6689, 0.7918]]}, "definitions": "The barrier for holes is the channel's valence edge less the insulator's, and that for electrons is the insulator's conduction edge less the channel's. By our own rule, the glass's valence edge passes over one filled level for every 20 anions, which in oxides usually puts it 0.2 to 0.7 eV under the highest, and with nitrogen can put it further. Its conduction edge passes over up to as many empty levels that are spread over fewer than ten atoms.", "run_times": ["r²SCAN and HSE06 on the channel's crystal (8 atoms): 8 s on 16 vCPUs (Intel Xeon).", "melt, quench and vibrations of the glass with PET-MAD, 6 runs (99 atoms): 1,714 to 1,851 s each on 4 vCPUs (AMD EPYC).", "r²SCAN relaxation of the glass in the DFT code, 6 runs (99 atoms): 218 to 491 s each on 16 vCPUs (Intel Xeon).", "levels of the glass in the DFT code, once with HSE06 and twice with dielectric-dependent PBE0, 6 runs (99 atoms): 232 to 501 s each on 16 vCPUs (AMD EPYC, Intel Xeon).", "melt and quench of the insulator on the channel with PET-MAD, 10 runs (279 atoms): 775 to 1,324 s each on 16 vCPUs (AMD EPYC, Intel Xeon).", "r²SCAN relaxation of the stack in the DFT code, 10 runs (375 atoms): 200 to 402 s each on 16 vCPUs (AMD EPYC, Intel Xeon)."]}